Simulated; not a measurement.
{"material": "amorphous SiO₂/largely crystalline HfO₂ with an oxide layer of 50% In and 50% Mo", "family": "dipole layers between amorphous silica and largely crystalline hafnia", "design": {"dopant": "Mo", "codopant": "In", "share": 50}, "added_cations_1e14_per_cm2": {"In": 3.63, "Mo": 3.63}, "method": "Learned potentials made this structure. NEP89 quenched the two films, and PET-MAD relaxed them, and then, with every mass set to 25 u, melted the middle of the stack at 5000 K, held it at 3200 K for 4.5 ps, cooled it to 1400 K in 9 ps and then to 100 K, and relaxed it. r²SCAN at 500 eV (PAW, Γ point, dipole correction) then relaxed it for up to 12 steps, towards 0.12 eV/Å. Atoms tagged 0 stayed where the potentials put them, and those tagged 2 moved as one body. The undoped stacks' and crystalline oxides' values were calculated beforehand in the DFT code, with the same PAW files. A threshold shift is the vacuum step of a blank, which is the same stack with a layer of HfO₂, less this stack's.", "check_against_measurements": "This method missed its check: for six elements, differences between mean shifts were 0.32 V off, where 0.25 was allowed and predicting no change gives 0.44. That supports a large change's direction, and not its size. The other quantities are unchecked. No measured shift was compared for In. No measured shift was compared for Mo.", "limits": "There is no silicon channel, gate metal or fixed charge, and the layer was put at the interface by hand. The potentials have no explicit long-range electrostatics. PET-MAD's energies favour large dipoles more than r²SCAN's do, so it probably exaggerates differences between layers. The slab's free faces can set its gap. The melt's height is fixed by an assumed volume for each oxide, which the added thickness mostly repeats.", "note": "This is one small glass. Its step scatters from glass to glass by 0.6 to 1.2 V, depending on the layer, so only the mean of many is a prediction. A state's shares are as the DFT code divides it among the atoms, and another division would give other shares.", "zero_of_the_shifts": "The blank only adds HfO₂ to HfO₂, which should shift nothing, yet its vacuum step lies 0.26 ± 0.05 V from that of the stack with no layer, for an unknown cause. So the zero of these shifts is unsure by about that much, and those from the blank were mostly more negative than the measured ones. This layer's mean shift is negative from the blank and positive from the stack with no layer, so the calculation doesn't show which way it moves a threshold.", "threshold_shift_of_all_cells_V": {"mean": -0.236, "standard_error": 0.079, "cells": 126, "mean_from_the_stack_with_no_layer": 0.022}, "r2SCAN": {"vacuum_step_hafnia_less_silica_eV": -0.613, "slab_gap_eV": 2.824, "highest_filled_state_shares": {"O": 0.96, "Si": 0.0, "Hf": 0.04, "In": 0.0, "Mo": 0.0}, "lowest_empty_state_shares": {"O": 0.41, "Si": 0.01, "Hf": 0.02, "In": 0.03, "Mo": 0.53}, "threshold_shift_V": -0.975, "largest_force_left_eV_per_angstrom": 0.113, "dopants": {"In": {"effective_coordination_number": 4.63, "oxygen_bond_angstrom": 2.109, "share_of_its_oxygens_on_Si": 0.26, "share_of_its_oxygens_on_Hf": 0.37}, "Mo": {"effective_coordination_number": 4.17, "oxygen_bond_angstrom": 1.786, "share_of_its_oxygens_on_Si": 0.12, "share_of_its_oxygens_on_Hf": 0.41}}, "Si_O_Si_bridges": 45, "oxygens_on_one_Si": 6, "O_O_bonds": 0}, "structure_from_the_learned_potentials": {"cell_angstrom": [10.5, 10.5, 30.0], "elements": "O Si O O Si O O O O O O O Si Si O O Si Si O O Si O O O O O O Si Si O Si Si O Si Si Si O Si O O O Si Si O O O O O Si Si O O Si Si O O O O O O Si O O O O Si O O O O Si O O O O Hf O O Hf O O O O O O O Hf O O O O O O Hf O O O O Hf O O O Hf Hf O O Hf Hf O O O O O O O O Hf O Hf O Hf Hf O Hf O Hf O Hf O Hf Hf O Hf O O Hf O Hf Hf O O Hf O Hf O In In Mo O O O O O O Mo O O O O O O O In O Mo O Mo O In O", "tags": "11101010001001110000010010011111101100010101111100010010000101001011001012222211221111222121212211221211112221111112122212222121211121212221121111111111111111111111111111", "positions_angstrom": [[3.313, 4.368, 10.505], [1.838, 7.79, 11.933], [10.091, 1.929, 11.189], [10.174, 3.996, 5.287], [6.626, 1.895, 13.546], [6.128, 1.006, 5.764], [5.757, 1.417, 10.341], [4.032, 7.667, 8.388], [0.287, 7.834, 7.602], [8.171, 8.088, 7.952], [1.396, 4.461, 14.92], [9.475, 1.37, 5.678], [5.433, 10.312, 6.659], [3.006, 3.362, 9.25], [9.805, 8.473, 9.944], [8.905, 10.167, 11.712], [9.619, 8.668, 8.352], [2.504, 10.096, 6.92], [2.319, 4.42, 5.665], [2.261, 8.677, 6.118], [0.765, 8.012, 6.058], [6.823, 6.958, 9.989], [1.303, 0.606, 6.548], [10.314, 9.224, 5.447], [8.22, 7.634, 12.019], [5.412, 8.695, 6.341], [7.575, 3.194, 5.588], [2.625, 4.757, 11.915], [4.211, 0.915, 10.398], [3.678, 1.897, 9.201], [6.674, 7.174, 11.595], [8.627, 1.192, 11.209], [10.038, 4.307, 9.992], [4.936, 7.294, 7.084], [5.406, 4.875, 13.32], [0.457, 3.164, 10.68], [6.409, 2.52, 7.891], [6.594, 1.3, 8.952], [6.242, 6.45, 7.531], [1.462, 2.896, 9.446], [8.523, 5.543, 8.51], [9.357, 8.646, 11.49], [10.264, 0.127, 6.332], [8.079, 1.219, 9.658], [1.362, 3.632, 12.048], [0.272, 8.323, 12.348], [5.984, 3.416, 13.554], [5.56, 8.192, 12.047], [9.132, 2.937, 5.995], [0.816, 5.0, 5.919], [6.099, 10.469, 8.142], [2.349, 8.099, 10.441], [6.217, 2.586, 6.266], [9.75, 4.507, 8.384], [1.866, 6.177, 12.036], [9.269, 3.171, 7.599], [0.504, 5.069, 7.517], [4.152, 6.164, 6.207], [0.719, 6.55, 5.354], [4.388, 9.773, 10.127], [3.755, 4.588, 6.438], [3.804, 4.716, 13.003], [2.544, 9.824, 8.512], [3.454, 4.271, 8.002], [1.443, 7.236, 15.411], [7.463, 6.754, 8.524], [7.365, 1.737, 14.989], [9.59, 2.951, 14.599], [3.888, 0.28, 6.518], [4.923, 3.544, 5.939], [3.37, 8.763, 9.382], [9.679, 10.195, 7.794], [9.808, 3.703, 17.122], [2.791, 2.45, 22.693], [0.065, 2.442, 22.888], [4.195, 7.691, 23.183], [2.823, 0.693, 24.644], [8.075, 0.694, 24.645], [10.387, 4.13, 19.158], [9.359, 9.615, 18.942], [0.059, 5.938, 22.892], [8.069, 4.192, 24.659], [9.107, 7.673, 21.089], [3.974, 5.928, 19.188], [3.905, 2.529, 19.083], [1.574, 7.775, 20.268], [9.442, 4.189, 23.184], [2.819, 4.19, 24.654], [0.384, 0.687, 24.703], [6.367, 2.49, 19.043], [2.782, 5.936, 22.696], [2.614, 8.616, 13.076], [8.032, 5.936, 22.698], [7.947, 5.995, 20.574], [8.042, 2.452, 22.698], [0.066, 9.436, 22.885], [3.939, 4.147, 21.078], [4.021, 7.694, 21.072], [1.533, 2.441, 24.276], [8.072, 7.689, 24.649], [6.708, 0.558, 20.657], [5.63, 7.696, 24.713], [5.205, 4.187, 19.476], [10.421, 0.826, 19.353], [4.087, 9.402, 19.195], [9.229, 4.258, 21.018], [4.195, 4.193, 23.183], [6.784, 2.444, 24.28], [5.312, 9.441, 22.892], [5.593, 0.718, 13.456], [7.302, 3.9, 16.409], [4.616, 7.468, 17.098], [6.67, 7.705, 20.577], [1.44, 4.441, 20.489], [9.538, 6.064, 15.85], [0.38, 7.69, 24.708], [5.185, 7.657, 19.253], [5.635, 0.693, 24.706], [9.447, 7.687, 23.181], [5.628, 4.192, 24.712], [7.995, 9.356, 20.478], [4.201, 0.694, 23.18], [2.82, 7.689, 24.651], [6.779, 5.942, 24.284], [5.316, 2.445, 22.891], [7.725, 2.424, 20.621], [5.308, 5.944, 22.897], [2.622, 9.415, 20.602], [2.79, 9.44, 22.695], [2.565, 6.101, 20.613], [0.847, 9.251, 14.481], [1.619, 10.492, 18.166], [1.532, 9.437, 24.276], [9.132, 5.785, 18.926], [8.041, 9.44, 22.696], [2.528, 2.501, 20.528], [0.378, 4.188, 24.71], [9.452, 0.689, 23.178], [6.782, 9.441, 24.278], [3.968, 0.779, 20.981], [9.213, 0.642, 21.051], [1.528, 5.936, 24.28], [2.163, 1.968, 16.042], [5.199, 0.758, 19.291], [5.114, 8.777, 14.732], [7.986, 5.647, 17.224], [8.381, 9.548, 17.077], [8.64, 2.666, 16.078], [4.43, 0.649, 17.245], [3.425, 0.918, 11.772], [6.463, 5.844, 18.748], [2.509, 9.742, 15.632], [6.717, 9.406, 18.544], [6.667, 4.263, 20.843], [5.553, 7.405, 15.641], [1.419, 0.588, 20.717], [1.14, 2.47, 19.015], [6.302, 5.706, 12.26], [8.943, 1.134, 17.021], [7.725, 1.916, 12.32], [9.158, 2.448, 19.272], [0.886, 0.559, 13.837], [4.417, 9.76, 12.752], [9.771, 9.224, 15.59], [2.715, 0.51, 16.845], [5.397, 5.807, 14.722], [0.768, 5.728, 16.037], [7.242, 7.56, 16.255], [1.077, 2.514, 14.206], [1.186, 5.453, 17.745]]}, "structure_after_r2SCAN": {"cell_angstrom": [10.5, 10.5, 30.0], "elements": "O Si O O Si O O O O O O O Si Si O O Si Si O O Si O O O O O O Si Si O Si Si O Si Si Si O Si O O O Si Si O O O O O Si Si O O Si Si O O O O O O Si O O O O Si O O O O Si O O O O Hf O O Hf O O O O O O O Hf O O O O O O Hf O O O O Hf O O O Hf Hf O O Hf Hf O O O O O O O O Hf O Hf O Hf Hf O Hf O Hf O Hf O Hf Hf O Hf O O Hf O Hf Hf O O Hf O Hf O In In Mo O O O O O O Mo O O O O O O O In O Mo O Mo O In O", "tags": "11101010001001110000010010011111101100010101111100010010000101001011001012222211221111222121212211221211112221111112122212222121211121212221121111111111111111111111111111", "positions_angstrom": [[3.398, 4.298, 10.475], [1.921, 7.715, 11.859], [10.154, 1.875, 11.102], [10.174, 3.996, 5.287], [6.775, 1.884, 13.547], [6.128, 1.006, 5.764], [5.76, 1.42, 10.336], [4.032, 7.667, 8.388], [0.287, 7.834, 7.602], [8.171, 8.088, 7.952], [1.712, 4.375, 14.667], [9.475, 1.37, 5.678], [5.433, 10.312, 6.659], [3.031, 3.329, 9.222], [9.843, 8.449, 9.93], [8.986, 10.128, 11.697], [9.619, 8.668, 8.352], [2.504, 10.096, 6.92], [2.319, 4.42, 5.665], [2.261, 8.677, 6.118], [0.765, 8.012, 6.058], [6.85, 6.955, 9.983], [1.303, 0.606, 6.548], [10.314, 9.224, 5.447], [8.32, 7.58, 12.007], [5.412, 8.695, 6.341], [7.575, 3.194, 5.588], [2.724, 4.69, 11.886], [4.218, 0.919, 10.41], [3.677, 1.852, 9.181], [6.77, 7.152, 11.587], [8.693, 1.142, 11.165], [10.061, 4.29, 9.983], [4.936, 7.294, 7.084], [5.519, 4.836, 13.296], [0.497, 3.139, 10.632], [6.409, 2.52, 7.891], [6.594, 1.3, 8.952], [6.242, 6.45, 7.531], [1.479, 2.895, 9.378], [8.523, 5.543, 8.51], [9.446, 8.606, 11.488], [10.264, 0.127, 6.332], [8.084, 1.164, 9.636], [1.448, 3.574, 11.971], [0.378, 8.256, 12.304], [6.14, 3.404, 13.568], [5.689, 8.214, 12.0], [9.132, 2.937, 5.995], [0.816, 5.0, 5.919], [6.099, 10.469, 8.142], [2.335, 8.016, 10.347], [6.217, 2.586, 6.266], [9.75, 4.507, 8.384], [1.969, 6.109, 11.993], [9.269, 3.171, 7.599], [0.504, 5.069, 7.517], [4.152, 6.164, 6.207], [0.719, 6.55, 5.354], [4.359, 9.766, 10.16], [3.755, 4.588, 6.438], [3.935, 4.636, 12.936], [2.544, 9.824, 8.512], [3.454, 4.271, 8.002], [1.801, 7.143, 15.14], [7.463, 6.754, 8.524], [7.636, 1.712, 14.913], [9.865, 2.912, 14.313], [3.888, 0.28, 6.518], [4.923, 3.544, 5.939], [3.368, 8.76, 9.371], [9.679, 10.195, 7.794], [10.281, 3.717, 16.795], [3.29, 2.549, 22.437], [0.564, 2.54, 22.632], [4.694, 7.79, 22.927], [3.322, 0.792, 24.388], [8.574, 0.792, 24.389], [10.862, 4.188, 18.878], [9.798, 9.709, 18.711], [0.558, 6.037, 22.636], [8.568, 4.291, 24.403], [9.6, 7.754, 20.822], [4.435, 6.003, 18.959], [4.379, 2.616, 18.818], [2.055, 7.867, 20.03], [9.941, 4.287, 22.928], [3.318, 4.289, 24.398], [0.883, 0.786, 24.447], [6.846, 2.576, 18.807], [3.281, 6.035, 22.44], [2.774, 8.557, 12.925], [8.531, 6.035, 22.442], [8.444, 6.082, 20.317], [8.541, 2.551, 22.442], [0.564, 9.535, 22.628], [4.424, 4.226, 20.824], [4.498, 7.784, 20.824], [2.032, 2.54, 24.02], [8.571, 7.788, 24.393], [7.188, 0.641, 20.393], [6.129, 7.795, 24.457], [5.684, 4.275, 19.225], [10.895, 0.895, 19.125], [4.569, 9.5, 18.974], [9.726, 4.346, 20.752], [4.694, 4.291, 22.927], [7.283, 2.543, 24.024], [5.81, 9.54, 22.636], [5.691, 0.743, 13.497], [7.71, 3.937, 16.235], [4.917, 7.57, 16.97], [7.159, 7.787, 20.33], [1.923, 4.526, 20.194], [9.888, 6.042, 15.549], [0.879, 7.788, 24.452], [5.639, 7.743, 19.041], [6.134, 0.791, 24.45], [9.946, 7.786, 22.924], [6.127, 4.291, 24.456], [8.47, 9.438, 20.256], [4.7, 0.793, 22.924], [3.319, 7.788, 24.395], [7.278, 6.04, 24.028], [5.815, 2.544, 22.635], [8.212, 2.516, 20.365], [5.807, 6.043, 22.641], [3.089, 9.513, 20.353], [3.288, 9.538, 22.439], [3.033, 6.188, 20.374], [1.148, 9.172, 14.378], [2.098, 10.498, 17.996], [2.03, 9.536, 24.02], [9.557, 5.801, 18.624], [8.54, 9.538, 22.44], [3.012, 2.591, 20.273], [0.876, 4.287, 24.454], [9.951, 0.787, 22.922], [7.281, 9.54, 24.022], [4.451, 0.886, 20.726], [9.693, 0.747, 20.806], [2.027, 6.035, 24.024], [2.536, 1.929, 15.811], [5.67, 0.85, 19.042], [5.341, 8.775, 14.578], [8.356, 5.745, 16.943], [8.722, 9.634, 16.886], [9.018, 2.694, 15.86], [4.85, 0.68, 16.988], [3.496, 0.961, 11.817], [6.903, 5.957, 18.491], [2.864, 9.709, 15.434], [7.136, 9.476, 18.3], [7.155, 4.367, 20.578], [5.794, 7.413, 15.49], [1.894, 0.688, 20.5], [1.614, 2.527, 18.757], [6.39, 5.687, 12.231], [9.406, 1.166, 16.769], [7.792, 1.886, 12.253], [9.623, 2.519, 18.993], [1.092, 0.459, 13.708], [4.552, 9.772, 12.726], [10.096, 9.11, 15.502], [3.137, 0.5, 16.623], [5.504, 5.776, 14.677], [1.103, 5.651, 15.773], [7.517, 7.562, 15.975], [1.363, 2.405, 14.03], [1.59, 5.454, 17.472]]}, "run_times": ["melt and quench of 2 cells with the learned potential PET-MAD, 64 runs (170 atoms): 1,964 to 9,350 s each on 4 vCPUs (AMD EPYC, Intel Xeon).", "r²SCAN relaxation, 128 runs (170 atoms): 116 to 1,309 s each on 16 vCPUs (AMD EPYC, Intel Xeon).", "HSE06 single point, 4 runs (170 atoms): 805 to 995 s each on 16 vCPUs (Intel Xeon)."]}